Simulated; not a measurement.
{"formula": "Sr2CaO3", "space_group": "P-3m1", "property": "point defect", "of": {"defect": "Cl on O's site", "site": ["O", "2d", "1/3", "2/3", 0.8459]}, "method": {"name": "HSE06 supercell at one k-point, with the atoms held where r²SCAN left them after a search in PBEsol, and corrected for its size", "program": "VASP 6.6.1, with our DFT code for the band gap and the permittivities, and pydefect 0.10.1 for the correction"}, "notes": ["Charges from +1 to −1 were calculated, in a supercell of 54 atoms whose images lie 10.7 Å apart. There, at one mean-value k-point, away from Γ, VASP relaxed eleven defect structures with PBEsol, and then, with r²SCAN, the best at each charge that the defect held. A relaxation stops, often at its first step in the second functional, once it is predicted to gain under 4 meV more in the first or 8 meV in the second, and that gain is counted. One that runs out of steps may have up to 50 meV left. The size correction (after Kumagai and Oba) uses a static permittivity of 16.2 to 16.4 by axis. Of two sites it is on the one that is lowest at a charge of +1, by 0.22 eV in PBEsol. Its other charges were started only there, and on another site its levels may differ.", "Only the nearest neighbours are listed, so longer bonds may be left out.", "The remaining notes are on the crystal's structure and ground state.", "The gap in r²SCAN is typically 20 to 30% too narrow, by our tests."], "caution": "Some of these results are doubtful; see the notes after them.", "values": {"host_band_gap_eV": 4.87, "stable_charges": [1, 0], "transition_levels": [{"charges": "+1/0", "above_valence_band_eV": 4.84, "below_conduction_band_eV": 0.03, "kind": "shallow donor"}]}, "structure": {"cell": {"a": 3.561, "c": 8.746}, "sites": [["Sr", "2d", "1/3", "2/3", 0.327], ["Ca", "1a", 0, 0, 0], ["O", "1b", 0, 0, 0.5], ["O", "2d", "1/3", "2/3", 0.8459]], "relaxed_in": "r²SCAN", "starting_structure": "a calculated one from the Open Quantum Materials Database"}, "ground_state": {"method": "r²SCAN", "program": "our DFT code", "energy_above_hull_meV_per_atom": 25, "magnetic_order": "none"}, "notes_on_the_results": {"notes": ["VASP then ran HSE06 on two of the defect's structures and on the perfect cell, with the atoms held. Those are the states that were stable in r²SCAN or might become so, and the hybrid hasn't tested any other charge. The valence-band top is the perfect cell's highest level, moved by r²SCAN's step from its k-point to the true top, and the gap of 4.9 eV is HSE06's by our DFT code.", "As the Fermi level rises through the gap, the defect's charge goes from +1 to 0. (+1/0) is shallow: no deeper state of its electron was found, and a hydrogen-like model with a calculated band mass of 0.53 free-electron masses binds it by roughly 0.027 eV. No negative state was found to be stable in the gap.", "Counting from the valence-band top, the study from r²SCAN's energies, in the same gap, has (+1/0) shallow, about 0.027 eV from the conduction-band bottom by a hydrogen-like model.", "At a charge of +1, it has 3 Ca at 2.66 Å and 3 Sr at 2.79 Å, where O had 3 Ca at 2.46 Å and 3 Sr at 2.55 Å.", "In HSE06 some of the charge is in a band at a charge of 0, so that state is left out.", "At a charge of −1 the extra electrons spread widely from each of the search's usual starting structures that settled in PBEsol, whose conduction band lies too low. So four distorted starting structures were relaxed again at a k-point where that band lies 0.39 eV higher. None gave a settled structure with those electrons localised in the gap. A DX centre isn't ruled out.", "These further numbers aren't settled. A state at a charge of 0 isn't counted, since some of the charge is in a band. If it is counted, then by HSE06's own states, at +1 and 0, (+1/0) lies 0.04 eV below the conduction-band bottom. The energy of so spread an electron depends on the cell. At its one k-point, the perfect crystal's lowest empty level lies 0.35 eV above the conduction-band bottom, and the electron gains up to 0.15 eV by exchange with itself.", "A shallow level's depth isn't the hybrid's own, since the model takes its mass and permittivity from the study in r²SCAN. HSE06 often makes so wide a gap too narrow, by a few tenths of an eV or, in the widest, by over 2 eV, so levels may lie further from one edge or both than is given, and one just inside the true gap may be missed."], "on_the_method": {"known_error": "Twenty donors' levels were 0.13 eV from measured ones on average, but the eight deeper than 0.1 eV were 0.3 off and the worst 1.2."}}, "run_times": {"this_property": ["Our DFT code, r²SCAN single point (6 atoms, 144 k-points): 5 s on 4 vCPUs (AMD EPYC).", "Our DFT code, HSE06 single point with band energies (6 atoms, 81 k-points, bands at 1 k-point): 13 s on 16 vCPUs (AMD EPYC).", "Our DFT code, r²SCAN single point with band energies (6 atoms, 243 k-points, bands at 4 k-points): 5 s on 4 vCPUs (AMD EPYC).", "Our DFT code, r²SCAN DFPT Γ-point phonons, permittivity and Born charges with their ground state (6 atoms, 144 k-points, further k-points of its own for the field's response): 26 s on 4 vCPUs (AMD EPYC).", "pydefect, finite-size charge corrections, 11 runs: 1 to 3 s each on 4 vCPUs, summing to 23 s.", "Its runs, timed or not, include those on the perfect crystal, and the semilocal search for the defect's structures."]}}